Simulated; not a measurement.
{"series": "On amorphous HfO₂ with 6.7 F per nm², a compound of Si hands one Cl to one Hf atom, and leaves with one of the surface's halogen atoms", "what_changes": "the ligands that stay", "about": "These values are gathered from the members' own records, and the series may have further members that aren't given here. A pair of members is compared in the methods that have both. The methods disagree on it if two put it in opposite orders, each by more than any stated margin, and it's otherwise too close to tell if one is within that margin. Signs are counted likewise. A percentage is null where the mean size is within the margin. Agreement between methods doesn't show that they're right.", "quantities": [{"quantity": "the barrier from the lowest earlier minimum on the surface to the saddle, in eV", "methods_and_checks": ["A model of a step in thermal atomic layer etching. Materials and reagents are varied systematically, so this pair needn't be a known or workable etch. A star marks what is bound to the surface. Each gas is the one written molecule, though some would condense or form dimers, as those of Al and Ga do strongly. Plane-wave PAW DFT on slabs in the DFT code, with no zero-point terms. A learned potential proposed the structures, r²SCAN+rVV10 converged them, and any other method is a single point on those. This sort missed our check against the temperatures at which chlorosilanes begin to exchange Cl for F on fluoride powders, which tests only an order. Over 14 cases, the path's highest point over the free reagent in r²SCAN+rVV10 put 16 of 22 like pairs (73%) in the measured order, where the mark was 75% and chance gives 50%. No other reagent or sort of surface was tested. Si(CH₃)₄, which doesn't react, lay above SiCl₄ on 5 of the 5 fluorides that have both values, where the mark was 5 of 6. No single step's measured barrier was found. RPBE has no dispersion term, so can put a state that dispersion binds, as it does a large adsorbed molecule, far too high. The methods' agreement is therefore also counted without it. A search with twice the effort and another seed led DFT to a highest saddle or a product over 0.1 eV lower in 8 of 28 repeated cases (by up to 1.19 eV), and to another sort of outcome in 3. On bare oxides alone, it found a lower one in 4 of 7. "], "members": [{"member": "SiCl(CH₃)₃", "note": "F* + SiCl(CH₃)₃ → Cl* + SiF(CH₃)₃. Si goes to a terminal F of the same Hf atom. The whole face can rebuild to a lower form. Its starting surface lies 0.2 eV above its lowest form. Its own record lists a doubt. It counts from the gas bound at another site.", "r²SCAN+rVV10": 1.01, "HSE06-D3(BJ)": 1.12, "rev-vdW-DF2": 0.98, "RPBE": 0.96, "ωB97M-V": 0.94}, {"member": "SiCl₂(CH₃)₂", "note": "F* + SiCl₂(CH₃)₂ → Cl* + SiFCl(CH₃)₂. Si goes to a terminal F of the same Hf atom. No path was converged up to one of its minima, so a higher saddle may lie there. The whole face can rebuild to a lower form. Its starting surface lies 0.2 eV above its lowest form. Its own record lists a doubt. It counts from the gas bound at another site.", "r²SCAN+rVV10": 1.09, "HSE06-D3(BJ)": 1.27, "rev-vdW-DF2": 1.07, "RPBE": 0.81, "ωB97M-V": 1.15}, {"member": "SiCl₃(CH₃)", "note": "F* + SiCl₃(CH₃) → Cl* + SiFCl₂(CH₃). Si goes to a terminal F of the same Hf atom. The whole face can rebuild to a lower form. Its starting surface lies 0.2 eV above its lowest form. Its own record lists a doubt. It counts from the gas bound at another site.", "r²SCAN+rVV10": 0.85, "HSE06-D3(BJ)": 0.91, "rev-vdW-DF2": 0.84, "RPBE": 0.75, "ωB97M-V": 0.85}, {"member": "SiCl₄", "note": "F* + SiCl₄ → Cl* + SiFCl₃. Si goes to a terminal F of the same Hf atom. The whole face can rebuild to a lower form. Its starting surface lies 0.2 eV above its lowest form. Its own record lists a doubt. It counts from the gas bound at another site.", "r²SCAN+rVV10": 0.88, "HSE06-D3(BJ)": 1.05, "rev-vdW-DF2": 0.9, "RPBE": 0.73, "ωB97M-V": 0.95}, {"member": "SiHCl(CH₃)₂", "note": "F* + SiHCl(CH₃)₂ → Cl* + SiHF(CH₃)₂. Si goes to a terminal F of the same Hf atom. No path was converged up to one of its minima, so a higher saddle may lie there. The whole face can rebuild to a lower form. Its starting surface lies 0.2 eV above its lowest form. Its own record lists a doubt. It counts from the gas bound at another site.", "r²SCAN+rVV10": 1.04, "HSE06-D3(BJ)": 1.22, "rev-vdW-DF2": 1.02, "RPBE": 0.72, "ωB97M-V": 1.07}], "agreement": {"margin": 0.03, "all methods but RPBE": {"on_each_member's_sign": {"agree": 5, "disagree": 0}, "on_each_pair's_order": {"agree": 7, "disagree": 0, "too_close_to_tell": 3}}, "all methods": {"on_each_member's_sign": {"agree": 5, "disagree": 0}, "on_each_pair's_order": {"agree": 4, "disagree": 2, "too_close_to_tell": 4}}, "HSE06-D3(BJ) against r²SCAN+rVV10": {"on_each_member's_sign": {"agree": 5, "disagree": 0}, "on_each_pair's_order": {"agree": 8, "disagree": 0, "too_close_to_tell": 2}, "mean_difference": 0.14, "mean_absolute_difference_as_percent_of_the_mean_size": 14.4, "mean_absolute_difference_in_changes_between_members_as_percent_of_their_mean_size": 48.4}, "rev-vdW-DF2 against r²SCAN+rVV10": {"on_each_member's_sign": {"agree": 5, "disagree": 0}, "on_each_pair's_order": {"agree": 8, "disagree": 0, "too_close_to_tell": 2}, "mean_difference": -0.012, "mean_absolute_difference_as_percent_of_the_mean_size": 2.1, "mean_absolute_difference_in_changes_between_members_as_percent_of_their_mean_size": 17.2}, "ωB97M-V against r²SCAN+rVV10": {"on_each_member's_sign": {"agree": 5, "disagree": 0}, "on_each_pair's_order": {"agree": 7, "disagree": 0, "too_close_to_tell": 3}, "mean_difference": 0.018, "mean_absolute_difference_as_percent_of_the_mean_size": 4.7, "mean_absolute_difference_in_changes_between_members_as_percent_of_their_mean_size": 53.1}, "RPBE against r²SCAN+rVV10": {"on_each_member's_sign": {"agree": 5, "disagree": 0}, "on_each_pair's_order": {"agree": 5, "disagree": 1, "too_close_to_tell": 4}, "mean_difference": -0.18, "mean_absolute_difference_as_percent_of_the_mean_size": 18.5, "mean_absolute_difference_in_changes_between_members_as_percent_of_their_mean_size": 112.5}}}, {"quantity": "the largest rise on the whole way from the reactants to the products, any desorption included, in eV", "methods_and_checks": ["A model of a step in thermal atomic layer etching. Materials and reagents are varied systematically, so this pair needn't be a known or workable etch. A star marks what is bound to the surface. Each gas is the one written molecule, though some would condense or form dimers, as those of Al and Ga do strongly. Plane-wave PAW DFT on slabs in the DFT code, with no zero-point terms. A learned potential proposed the structures, r²SCAN+rVV10 converged them, and any other method is a single point on those. This sort missed our check against the temperatures at which chlorosilanes begin to exchange Cl for F on fluoride powders, which tests only an order. Over 14 cases, the path's highest point over the free reagent in r²SCAN+rVV10 put 16 of 22 like pairs (73%) in the measured order, where the mark was 75% and chance gives 50%. No other reagent or sort of surface was tested. Si(CH₃)₄, which doesn't react, lay above SiCl₄ on 5 of the 5 fluorides that have both values, where the mark was 5 of 6. No single step's measured barrier was found. RPBE has no dispersion term, so can put a state that dispersion binds, as it does a large adsorbed molecule, far too high. The methods' agreement is therefore also counted without it. A search with twice the effort and another seed led DFT to a highest saddle or a product over 0.1 eV lower in 8 of 28 repeated cases (by up to 1.19 eV), and to another sort of outcome in 3. On bare oxides alone, it found a lower one in 4 of 7. "], "members": [{"member": "SiCl(CH₃)₃", "note": "F* + SiCl(CH₃)₃ → Cl* + SiF(CH₃)₃. Si goes to a terminal F of the same Hf atom. The whole face can rebuild to a lower form. Its starting surface lies 0.2 eV above its lowest form. In r²SCAN+rVV10 it is the leaving molecule's desorption (with any later settling of the surface), after the exchange, from the most strongly bound state that a separate search found, into which no path was calculated. Along the path alone it's 1.01 eV. Its own record lists a doubt.", "r²SCAN+rVV10": 1.12, "HSE06-D3(BJ)": 1.22, "rev-vdW-DF2": 0.98, "RPBE": 1.01, "ωB97M-V": 1.17}, {"member": "SiCl₂(CH₃)₂", "note": "F* + SiCl₂(CH₃)₂ → Cl* + SiFCl(CH₃)₂. Si goes to a terminal F of the same Hf atom. No path was converged up to one of its minima, so a higher saddle may lie there. The whole face can rebuild to a lower form. Its starting surface lies 0.2 eV above its lowest form. Its own record lists a doubt. It counts from the gas bound at another site.", "r²SCAN+rVV10": 1.09, "HSE06-D3(BJ)": 1.27, "rev-vdW-DF2": 1.07, "RPBE": 0.98, "ωB97M-V": 1.15}, {"member": "SiCl₃(CH₃)", "note": "No reliable value was found."}, {"member": "SiCl₄", "note": "F* + SiCl₄ → Cl* + SiFCl₃. Si goes to a terminal F of the same Hf atom. The whole face can rebuild to a lower form. Its starting surface lies 0.2 eV above its lowest form. Its own record lists a doubt. It counts from the gas bound at another site.", "r²SCAN+rVV10": 0.88, "HSE06-D3(BJ)": 1.05, "rev-vdW-DF2": 0.9, "RPBE": 1.06, "ωB97M-V": 0.95}, {"member": "SiHCl(CH₃)₂", "note": "F* + SiHCl(CH₃)₂ → Cl* + SiHF(CH₃)₂. Si goes to a terminal F of the same Hf atom. No path was converged up to one of its minima, so a higher saddle may lie there. The whole face can rebuild to a lower form. Its starting surface lies 0.2 eV above its lowest form. In r²SCAN+rVV10 it is the leaving molecule's desorption (with any later settling of the surface), after the exchange, from the most strongly bound state that a separate search found, into which no path was calculated. Along the path alone it's 1.04 eV. Its own record lists a doubt.", "r²SCAN+rVV10": 1.17, "HSE06-D3(BJ)": 1.22, "rev-vdW-DF2": 1.02, "RPBE": 0.87, "ωB97M-V": 1.15}], "agreement": {"margin": 0.03, "all methods but RPBE": {"on_each_member's_sign": {"agree": 4, "disagree": 0}, "on_each_pair's_order": {"agree": 3, "disagree": 1, "too_close_to_tell": 2}}, "all methods": {"on_each_member's_sign": {"agree": 4, "disagree": 0}, "on_each_pair's_order": {"agree": 0, "disagree": 5, "too_close_to_tell": 1}}, "HSE06-D3(BJ) against r²SCAN+rVV10": {"on_each_member's_sign": {"agree": 4, "disagree": 0}, "on_each_pair's_order": {"agree": 3, "disagree": 1, "too_close_to_tell": 2}, "mean_difference": 0.125, "mean_absolute_difference_as_percent_of_the_mean_size": 11.7, "mean_absolute_difference_in_changes_between_members_as_percent_of_their_mean_size": 51.1}, "rev-vdW-DF2 against r²SCAN+rVV10": {"on_each_member's_sign": {"agree": 4, "disagree": 0}, "on_each_pair's_order": {"agree": 4, "disagree": 1, "too_close_to_tell": 1}, "mean_difference": -0.0725, "mean_absolute_difference_as_percent_of_the_mean_size": 7.7, "mean_absolute_difference_in_changes_between_members_as_percent_of_their_mean_size": 70.0}, "ωB97M-V against r²SCAN+rVV10": {"on_each_member's_sign": {"agree": 4, "disagree": 0}, "on_each_pair's_order": {"agree": 3, "disagree": 0, "too_close_to_tell": 3}, "mean_difference": 0.04, "mean_absolute_difference_as_percent_of_the_mean_size": 4.7, "mean_absolute_difference_in_changes_between_members_as_percent_of_their_mean_size": 31.1}, "RPBE against r²SCAN+rVV10": {"on_each_member's_sign": {"agree": 4, "disagree": 0}, "on_each_pair's_order": {"agree": 0, "disagree": 5, "too_close_to_tell": 1}, "mean_difference": -0.085, "mean_absolute_difference_as_percent_of_the_mean_size": 16.4, "mean_absolute_difference_in_changes_between_members_as_percent_of_their_mean_size": 160.0}}}, {"quantity": "the saddle's energy from the gas, in eV", "methods_and_checks": ["A model of a step in thermal atomic layer etching. Materials and reagents are varied systematically, so this pair needn't be a known or workable etch. A star marks what is bound to the surface. Each gas is the one written molecule, though some would condense or form dimers, as those of Al and Ga do strongly. Plane-wave PAW DFT on slabs in the DFT code, with no zero-point terms. A learned potential proposed the structures, r²SCAN+rVV10 converged them, and any other method is a single point on those. This sort missed our check against the temperatures at which chlorosilanes begin to exchange Cl for F on fluoride powders, which tests only an order. Over 14 cases, the path's highest point over the free reagent in r²SCAN+rVV10 put 16 of 22 like pairs (73%) in the measured order, where the mark was 75% and chance gives 50%. No other reagent or sort of surface was tested. Si(CH₃)₄, which doesn't react, lay above SiCl₄ on 5 of the 5 fluorides that have both values, where the mark was 5 of 6. No single step's measured barrier was found. RPBE has no dispersion term, so can put a state that dispersion binds, as it does a large adsorbed molecule, far too high. The methods' agreement is therefore also counted without it. A search with twice the effort and another seed led DFT to a highest saddle or a product over 0.1 eV lower in 8 of 28 repeated cases (by up to 1.19 eV), and to another sort of outcome in 3. On bare oxides alone, it found a lower one in 4 of 7. "], "members": [{"member": "SiCl(CH₃)₃", "note": "F* + SiCl(CH₃)₃ → Cl* + SiF(CH₃)₃. Si goes to a terminal F of the same Hf atom. The whole face can rebuild to a lower form. Its starting surface lies 0.2 eV above its lowest form. Its own record lists a doubt.", "r²SCAN+rVV10": 0.11, "HSE06-D3(BJ)": 0.14, "rev-vdW-DF2": 0.25, "RPBE": 1.01, "ωB97M-V": 0.06}, {"member": "SiCl₂(CH₃)₂", "note": "F* + SiCl₂(CH₃)₂ → Cl* + SiFCl(CH₃)₂. Si goes to a terminal F of the same Hf atom. No path was converged up to one of its minima, so a higher saddle may lie there. The whole face can rebuild to a lower form. Its starting surface lies 0.2 eV above its lowest form. Its own record lists a doubt.", "r²SCAN+rVV10": 0.11, "HSE06-D3(BJ)": 0.13, "rev-vdW-DF2": 0.26, "RPBE": 0.98, "ωB97M-V": 0.09}, {"member": "SiCl₃(CH₃)", "note": "F* + SiCl₃(CH₃) → Cl* + SiFCl₂(CH₃). Si goes to a terminal F of the same Hf atom. The whole face can rebuild to a lower form. Its starting surface lies 0.2 eV above its lowest form. Its own record lists a doubt.", "r²SCAN+rVV10": 0.07, "HSE06-D3(BJ)": 0.07, "rev-vdW-DF2": 0.25, "RPBE": 1.07, "ωB97M-V": 0.05}, {"member": "SiCl₄", "note": "F* + SiCl₄ → Cl* + SiFCl₃. Si goes to a terminal F of the same Hf atom. The whole face can rebuild to a lower form. Its starting surface lies 0.2 eV above its lowest form. Its own record lists a doubt.", "r²SCAN+rVV10": 0.13, "HSE06-D3(BJ)": 0.12, "rev-vdW-DF2": 0.3, "RPBE": 1.06, "ωB97M-V": 0.12}, {"member": "SiHCl(CH₃)₂", "note": "F* + SiHCl(CH₃)₂ → Cl* + SiHF(CH₃)₂. Si goes to a terminal F of the same Hf atom. No path was converged up to one of its minima, so a higher saddle may lie there. The whole face can rebuild to a lower form. Its starting surface lies 0.2 eV above its lowest form. Its own record lists a doubt.", "r²SCAN+rVV10": 0.02, "HSE06-D3(BJ)": 0.04, "rev-vdW-DF2": 0.17, "RPBE": 0.87, "ωB97M-V": -0.01}], "agreement": {"margin": 0.03, "all methods but RPBE": {"on_each_member's_sign": {"agree": 4, "disagree": 0, "too_close_to_tell": 1}, "on_each_pair's_order": {"agree": 4, "disagree": 0, "too_close_to_tell": 6}}, "all methods": {"on_each_member's_sign": {"agree": 4, "disagree": 0, "too_close_to_tell": 1}, "on_each_pair's_order": {"agree": 3, "disagree": 2, "too_close_to_tell": 5}}, "HSE06-D3(BJ) against r²SCAN+rVV10": {"on_each_member's_sign": {"agree": 4, "disagree": 0, "too_close_to_tell": 1}, "on_each_pair's_order": {"agree": 6, "disagree": 0, "too_close_to_tell": 4}, "mean_difference": 0.012, "mean_absolute_difference_as_percent_of_the_mean_size": 18.2, "mean_absolute_difference_in_changes_between_members_as_percent_of_their_mean_size": 38.5}, "rev-vdW-DF2 against r²SCAN+rVV10": {"on_each_member's_sign": {"agree": 4, "disagree": 0, "too_close_to_tell": 1}, "on_each_pair's_order": {"agree": 5, "disagree": 0, "too_close_to_tell": 5}, "mean_difference": 0.158, "mean_absolute_difference_as_percent_of_the_mean_size": 179.5, "mean_absolute_difference_in_changes_between_members_as_percent_of_their_mean_size": 38.5}, "ωB97M-V against r²SCAN+rVV10": {"on_each_member's_sign": {"agree": 4, "disagree": 0, "too_close_to_tell": 1}, "on_each_pair's_order": {"agree": 6, "disagree": 0, "too_close_to_tell": 4}, "mean_difference": -0.026, "mean_absolute_difference_as_percent_of_the_mean_size": 29.5, "mean_absolute_difference_in_changes_between_members_as_percent_of_their_mean_size": 34.6}, "RPBE against r²SCAN+rVV10": {"on_each_member's_sign": {"agree": 4, "disagree": 0, "too_close_to_tell": 1}, "on_each_pair's_order": {"agree": 4, "disagree": 2, "too_close_to_tell": 4}, "mean_difference": 0.91, "mean_absolute_difference_as_percent_of_the_mean_size": 1034.1, "mean_absolute_difference_in_changes_between_members_as_percent_of_their_mean_size": 138.5}}}, {"quantity": "the adsorption energy, in eV", "methods_and_checks": ["A model of a step in thermal atomic layer etching. Materials and reagents are varied systematically, so this pair needn't be a known or workable etch. A star marks what is bound to the surface. Each gas is the one written molecule, though some would condense or form dimers, as those of Al and Ga do strongly. Plane-wave PAW DFT on slabs in the DFT code, with no zero-point terms. A learned potential proposed the structures, r²SCAN+rVV10 converged them, and any other method is a single point on those. This sort missed our check against the temperatures at which chlorosilanes begin to exchange Cl for F on fluoride powders, which tests only an order. Over 14 cases, the path's highest point over the free reagent in r²SCAN+rVV10 put 16 of 22 like pairs (73%) in the measured order, where the mark was 75% and chance gives 50%. No other reagent or sort of surface was tested. Si(CH₃)₄, which doesn't react, lay above SiCl₄ on 5 of the 5 fluorides that have both values, where the mark was 5 of 6. No single step's measured barrier was found. RPBE has no dispersion term, so can put a state that dispersion binds, as it does a large adsorbed molecule, far too high. The methods' agreement is therefore also counted without it. A search with twice the effort and another seed led DFT to a highest saddle or a product over 0.1 eV lower in 8 of 28 repeated cases (by up to 1.19 eV), and to another sort of outcome in 3. On bare oxides alone, it found a lower one in 4 of 7. "], "members": [{"member": "SiCl(CH₃)₃", "note": "F* + SiCl(CH₃)₃ → Cl* + SiF(CH₃)₃. The whole face can rebuild to a lower form. Its starting surface lies 0.2 eV above its lowest form. Its own record lists a doubt.", "r²SCAN+rVV10": -0.9, "HSE06-D3(BJ)": -0.98, "rev-vdW-DF2": -0.74, "RPBE": 0.05, "ωB97M-V": -0.88}, {"member": "SiCl₂(CH₃)₂", "note": "F* + SiCl₂(CH₃)₂ → Cl* + SiFCl(CH₃)₂. The whole face can rebuild to a lower form. Its starting surface lies 0.2 eV above its lowest form. Its own record lists a doubt.", "r²SCAN+rVV10": -0.98, "HSE06-D3(BJ)": -1.14, "rev-vdW-DF2": -0.81, "RPBE": 0.17, "ωB97M-V": -1.06}, {"member": "SiCl₃(CH₃)", "note": "F* + SiCl₃(CH₃) → Cl* + SiFCl₂(CH₃). The whole face can rebuild to a lower form. Its starting surface lies 0.2 eV above its lowest form. Its own record lists a doubt.", "r²SCAN+rVV10": -0.78, "HSE06-D3(BJ)": -0.84, "rev-vdW-DF2": -0.59, "RPBE": 0.32, "ωB97M-V": -0.79}, {"member": "SiCl₄", "note": "F* + SiCl₄ → Cl* + SiFCl₃. The whole face can rebuild to a lower form. Its starting surface lies 0.2 eV above its lowest form. Its own record lists a doubt.", "r²SCAN+rVV10": -0.76, "HSE06-D3(BJ)": -0.94, "rev-vdW-DF2": -0.6, "RPBE": 0.33, "ωB97M-V": -0.83}, {"member": "SiHCl(CH₃)₂", "note": "F* + SiHCl(CH₃)₂ → Cl* + SiHF(CH₃)₂. The whole face can rebuild to a lower form. Its starting surface lies 0.2 eV above its lowest form. Its own record lists a doubt.", "r²SCAN+rVV10": -1.02, "HSE06-D3(BJ)": -1.18, "rev-vdW-DF2": -0.85, "RPBE": 0.15, "ωB97M-V": -1.08}], "agreement": {"margin": 0.03, "all methods but RPBE": {"on_each_member's_sign": {"agree": 5, "disagree": 0}, "on_each_pair's_order": {"agree": 8, "disagree": 0, "too_close_to_tell": 2}}, "all methods": {"on_each_member's_sign": {"agree": 0, "disagree": 5}, "on_each_pair's_order": {"agree": 6, "disagree": 2, "too_close_to_tell": 2}}, "HSE06-D3(BJ) against r²SCAN+rVV10": {"on_each_member's_sign": {"agree": 5, "disagree": 0}, "on_each_pair's_order": {"agree": 9, "disagree": 0, "too_close_to_tell": 1}, "mean_difference": -0.128, "mean_absolute_difference_as_percent_of_the_mean_size": 14.4, "mean_absolute_difference_in_changes_between_members_as_percent_of_their_mean_size": 44.4}, "rev-vdW-DF2 against r²SCAN+rVV10": {"on_each_member's_sign": {"agree": 5, "disagree": 0}, "on_each_pair's_order": {"agree": 9, "disagree": 0, "too_close_to_tell": 1}, "mean_difference": 0.17, "mean_absolute_difference_as_percent_of_the_mean_size": 19.1, "mean_absolute_difference_in_changes_between_members_as_percent_of_their_mean_size": 9.7}, "ωB97M-V against r²SCAN+rVV10": {"on_each_member's_sign": {"agree": 5, "disagree": 0}, "on_each_pair's_order": {"agree": 8, "disagree": 0, "too_close_to_tell": 2}, "mean_difference": -0.04, "mean_absolute_difference_as_percent_of_the_mean_size": 5.4, "mean_absolute_difference_in_changes_between_members_as_percent_of_their_mean_size": 36.1}, "RPBE against r²SCAN+rVV10": {"on_each_member's_sign": {"agree": 0, "disagree": 5}, "on_each_pair's_order": {"agree": 6, "disagree": 2, "too_close_to_tell": 2}, "mean_difference": 1.09, "mean_absolute_difference_as_percent_of_the_mean_size": 123.0, "mean_absolute_difference_in_changes_between_members_as_percent_of_their_mean_size": 69.4}}}, {"quantity": "the reaction energy, in eV", "methods_and_checks": ["A model of a step in thermal atomic layer etching. Materials and reagents are varied systematically, so this pair needn't be a known or workable etch. A star marks what is bound to the surface. Each gas is the one written molecule, though some would condense or form dimers, as those of Al and Ga do strongly. Plane-wave PAW DFT on slabs in the DFT code, with no zero-point terms. A learned potential proposed the structures, r²SCAN+rVV10 converged them, and any other method is a single point on those. This sort missed our check against the temperatures at which chlorosilanes begin to exchange Cl for F on fluoride powders, which tests only an order. Over 14 cases, the path's highest point over the free reagent in r²SCAN+rVV10 put 16 of 22 like pairs (73%) in the measured order, where the mark was 75% and chance gives 50%. No other reagent or sort of surface was tested. Si(CH₃)₄, which doesn't react, lay above SiCl₄ on 5 of the 5 fluorides that have both values, where the mark was 5 of 6. No single step's measured barrier was found. RPBE has no dispersion term, so can put a state that dispersion binds, as it does a large adsorbed molecule, far too high. The methods' agreement is therefore also counted without it. A search with twice the effort and another seed led DFT to a highest saddle or a product over 0.1 eV lower in 8 of 28 repeated cases (by up to 1.19 eV), and to another sort of outcome in 3. On bare oxides alone, it found a lower one in 4 of 7. "], "members": [{"member": "SiCl(CH₃)₃", "note": "F* + SiCl(CH₃)₃ → Cl* + SiF(CH₃)₃. The whole face can rebuild to a lower form. The surfaces before and after are each in the lowest form that was found with the ligand on that atom, and not the path's own. Any moves count from a rebuilt surface, 0.21 eV below the prepared one in r²SCAN+rVV10, in which the Hf atom has 5 F and 1 O as neighbours. An O and an F beside that atom have traded sites. Its own record lists a doubt.", "r²SCAN+rVV10": -0.2, "rev-vdW-DF2": -0.18, "RPBE": -0.08, "HSE06-D3(BJ)": -0.27, "ωB97M-V": -0.2}, {"member": "SiCl₂(CH₃)₂", "note": "F* + SiCl₂(CH₃)₂ → Cl* + SiFCl(CH₃)₂. The whole face can rebuild to a lower form. The surfaces before and after are each in the lowest form that was found with the ligand on that atom, and not the path's own. Any moves count from a rebuilt surface, 0.21 eV below the prepared one in r²SCAN+rVV10, in which the Hf atom has 5 F and 1 O as neighbours. An O and an F beside that atom have traded sites. Its own record lists a doubt.", "r²SCAN+rVV10": -0.27, "rev-vdW-DF2": -0.25, "RPBE": -0.14, "HSE06-D3(BJ)": -0.34, "ωB97M-V": -0.27}, {"member": "SiCl₃(CH₃)", "note": "F* + SiCl₃(CH₃) → Cl* + SiFCl₂(CH₃). The whole face can rebuild to a lower form. The surfaces before and after are each in the lowest form that was found with the ligand on that atom, and not the path's own. Any moves count from a rebuilt surface, 0.21 eV below the prepared one in r²SCAN+rVV10, in which the Hf atom has 5 F and 1 O as neighbours. An O and an F beside that atom have traded sites. Its own record lists a doubt.", "r²SCAN+rVV10": -0.32, "rev-vdW-DF2": -0.29, "RPBE": -0.18, "HSE06-D3(BJ)": -0.38, "ωB97M-V": -0.32}, {"member": "SiCl₄", "note": "F* + SiCl₄ → Cl* + SiFCl₃. The whole face can rebuild to a lower form. The surfaces before and after are each in the lowest form that was found with the ligand on that atom, and not the path's own. Any moves count from a rebuilt surface, 0.21 eV below the prepared one in r²SCAN+rVV10, in which the Hf atom has 5 F and 1 O as neighbours. An O and an F beside that atom have traded sites. Its own record lists a doubt.", "r²SCAN+rVV10": -0.34, "rev-vdW-DF2": -0.3, "RPBE": -0.19, "HSE06-D3(BJ)": -0.4, "ωB97M-V": -0.34}, {"member": "SiHCl(CH₃)₂", "note": "F* + SiHCl(CH₃)₂ → Cl* + SiHF(CH₃)₂. The whole face can rebuild to a lower form. The surfaces before and after are each in the lowest form that was found with the ligand on that atom, and not the path's own. Any moves count from a rebuilt surface, 0.21 eV below the prepared one in r²SCAN+rVV10, in which the Hf atom has 5 F and 1 O as neighbours. An O and an F beside that atom have traded sites. Its own record lists a doubt.", "r²SCAN+rVV10": -0.19, "rev-vdW-DF2": -0.18, "RPBE": -0.06, "HSE06-D3(BJ)": -0.27, "ωB97M-V": -0.2}], "agreement": {"margin": 0.03, "all methods but RPBE": {"on_each_member's_sign": {"agree": 5, "disagree": 0}, "on_each_pair's_order": {"agree": 8, "disagree": 0, "too_close_to_tell": 2}}, "all methods": {"on_each_member's_sign": {"agree": 5, "disagree": 0}, "on_each_pair's_order": {"agree": 8, "disagree": 0, "too_close_to_tell": 2}}, "rev-vdW-DF2 against r²SCAN+rVV10": {"on_each_member's_sign": {"agree": 5, "disagree": 0}, "on_each_pair's_order": {"agree": 8, "disagree": 0, "too_close_to_tell": 2}, "mean_difference": 0.024, "mean_absolute_difference_as_percent_of_the_mean_size": 9.1, "mean_absolute_difference_in_changes_between_members_as_percent_of_their_mean_size": 16.7}, "HSE06-D3(BJ) against r²SCAN+rVV10": {"on_each_member's_sign": {"agree": 5, "disagree": 0}, "on_each_pair's_order": {"agree": 8, "disagree": 0, "too_close_to_tell": 2}, "mean_difference": -0.068, "mean_absolute_difference_as_percent_of_the_mean_size": 25.8, "mean_absolute_difference_in_changes_between_members_as_percent_of_their_mean_size": 11.9}, "ωB97M-V against r²SCAN+rVV10": {"on_each_member's_sign": {"agree": 5, "disagree": 0}, "on_each_pair's_order": {"agree": 8, "disagree": 0, "too_close_to_tell": 2}, "mean_difference": -0.002, "mean_absolute_difference_as_percent_of_the_mean_size": 0.8, "mean_absolute_difference_in_changes_between_members_as_percent_of_their_mean_size": 4.8}, "RPBE against r²SCAN+rVV10": {"on_each_member's_sign": {"agree": 5, "disagree": 0}, "on_each_pair's_order": {"agree": 8, "disagree": 0, "too_close_to_tell": 2}, "mean_difference": 0.134, "mean_absolute_difference_as_percent_of_the_mean_size": 50.8, "mean_absolute_difference_in_changes_between_members_as_percent_of_their_mean_size": 16.7}}}]}